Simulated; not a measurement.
{"formula": "KNa3Cu2As2", "space_group": "Pm", "property": "relaxed structure and formation energy", "method": {"name": "r²SCAN", "program": "dft", "known_error": "On compounds other than oxides and halides in our tests, it missed measured formation enthalpies by 0.06 eV per atom and volumes by 1.6% on average. Its competing phases and elements may have used any of our builds. Put on one zero, their energies agreed within 0.13 meV per atom in nine of ten, but about one magnetic run in fifty ended in another state."}, "notes": ["A learned potential took the relaxation's first steps, and DFT finished it. No distortion of lower symmetry was looked for, except any that an order of spins or orbitals brings, so the crystal may be unstable against one.", "The hull is built from a list of measured and predicted phases of these elements, in the same method. Most of those were relaxed by a learned potential and then loosely by DFT, which in a few left the potential's cell as it was.", "In our tests the cohesive energies of 22 transition metals missed by 0.4 eV per atom on average, and a compound carries its elements' errors in proportion.", "A label such as Na1 counts that element's sites, in the structure's order.", "The formation energy is relative to bcc K, bcc Na, fcc Cu and black As (not its usual form).", "Our list of phases has no other structure of this formula, so none was compared."], "structure": {"cell": {"a": 5.634, "b": 5.35, "c": 6.162, "beta": 103.39}, "sites": [["K", "1a", 0, 0, 0], ["Na", "1a", 0.3632, 0, 0.6686], ["Na", "1b", 0.0921, 0.5, 0.3613], ["Na", "1b", 0.7348, 0.5, 0.6825], ["Cu", "2c", 0.556, 0.2532, 0.1878], ["As", "1a", 0.7969, 0, 0.4581], ["As", "1b", 0.3145, 0.5, 0.9133]], "relaxed_in": "r²SCAN", "before_relaxation": {"source": "a calculated one from the Open Quantum Materials Database", "space_group": "Pm", "cell": {"a": 5.738, "b": 5.417, "c": 6.072, "beta": 103.33}, "sites": [["K", "1a", 0, 0, 0], ["Na", "1a", 0.3609, 0, 0.6631], ["Na", "1b", 0.0731, 0.5, 0.3671], ["Na", "1b", 0.7123, 0.5, 0.6852], ["Cu", "2c", 0.547, 0.2521, 0.1827], ["As", "1a", 0.7909, 0, 0.4573], ["As", "1b", 0.2956, 0.5, 0.9108]]}}, "values": {"formation_energy_eV_per_atom": -0.44, "energy_above_hull_meV_per_atom": 24, "cohesive_energy_eV_per_atom": 2.64, "band_gap_eV": 0.82, "gap_is_direct": false, "least_direct_gap_eV": 1.15, "density_g_per_cm3": 3.54, "volume_Å3_per_atom": 22.58, "magnetic_order": "none", "dimensions_of_bonding": 3, "is_polar": true, "nearest_neighbours_Å": {"Cu–As": 2.32, "Na–As": 3.02, "Na–Na": 3.13, "K–Na": 3.21}, "neighbours": {"K": "6 Na (1 at 3.21, 4 at 3.44 and 1 at 3.69 Å), 4 As (1 at 3.27, 1 at 3.28 and 2 at 3.32 Å) and 4 Cu (2 at 3.28 and 2 at 3.36 Å)", "Na1": "4 As (1 at 3.02, 2 at 3.11 and 1 at 3.15 Å), 2 K at 3.21 and 3.69 Å, 4 Na (2 at 3.39 and 2 at 3.43 Å) and 4 Cu (2 at 3.41 and 2 at 3.64 Å)", "Na2": "4 Na (1 at 3.13, 2 at 3.43 and 1 at 3.70 Å), 4 Cu (2 at 3.24 and 2 at 3.32 Å), 4 As (2 at 3.28, 1 at 3.29 and 1 at 3.34 Å) and 2 K at 3.44 Å", "Na3": "4 As (1 at 3.03, 2 at 3.07 and 1 at 3.25 Å), 4 Na (1 at 3.13, 2 at 3.39 and 1 at 3.70 Å), 2 Cu at 3.26 Å and 2 K at 3.44 Å", "Cu": "2 As at 2.32 Å (179° apart), 2 Cu at 2.64 and 2.71 Å, 4 Na at 3.24 to 3.41 Å and 2 K at 3.28 and 3.36 Å", "As1 and As2": "2 Cu at 2.32 Å (69 to 71° apart), 6 Na at 3.02 to 3.34 Å and 2 K at 3.27 to 3.32 Å"}, "lowest_mixture_of_other_formulas": [{"formula": "Na2CuAs", "space_group": "Cmcm", "share_of_atoms": 0.75, "formation_energy_eV_per_atom": -0.467, "structure_is_from": "the Materials Project"}, {"formula": "K2CuAs", "space_group": "Cmcm", "share_of_atoms": 0.25, "formation_energy_eV_per_atom": -0.454, "structure_is_from": "the Materials Project"}], "energy_above_that_mixture_meV_per_atom": 24}, "notes_on_the_results": {"notes": ["Through its 4 As, Na1 shares edges with 6 Na, and corners with 8 Na (Na–As–Na 118 to 132°). Through its 4 As, Na2 shares a face with 1 Na, edges with 2 Na, and corners with 13 Na (Na–As–Na 71 to 155°). Through its 4 As, Na3 shares a face with 1 Na, edges with 4 Na, and corners with 9 Na (Na–As–Na 71 to 155°). That count leaves out K and Cu.", "No moments survive from a start with parallel spins.", "The band gap is indirect, from the zone-boundary point k = (0, 0, 0.5) to Γ. The least direct gap lies at Γ. Here k is in the reciprocal axes of the conventional cell.", "At its size, the gap in r²SCAN is typically 20 to 40% too narrow, by our tests, and can be under half the real one."]}, "run_times": {"relaxation_and_ground_state": ["The learned potential PET-MAD, first guess at the structure, which DFT may not use (8 atoms): 17 s on 4 vCPUs (Intel Xeon).", "r²SCAN single point, 3 runs (8 atoms): from 12 s (54 k-points, spin-polarised) to 20 s (200 k-points) on 4 vCPUs, summing to 49 s.", "r²SCAN relaxation (8 atoms, 120 k-points, 5 steps): 7 s on 16 vCPUs (AMD EPYC).", "r²SCAN single point with band energies (8 atoms, 120 k-points, bands at 220 k-points): 9 s on 16 vCPUs (AMD EPYC).", "r²SCAN single point with band energies (8 atoms, 120 k-points, bands at 35 k-points): 15 s on 4 vCPUs (AMD EPYC).", "Together these used 9.7 vCPU-minutes."]}}